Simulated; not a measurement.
{"formula": "SrCaTi2O6", "space_group": "Cmcm", "property": "band gap under pressure", "method": {"name": "r²SCAN, from cells of slightly less and more volume with the shape and atoms relaxed, at 0 K", "program": "dft", "known_error": "In our tests of r²SCAN on nine mostly stiff crystals without moments, the gap's dE/d ln V was on average 1.0 eV from the measured one and its dE/dP 7 meV per GPa, though a soft crystal's error per GPa can be many times that."}, "notes": ["The remaining notes are on the crystal's structure and ground state.", "The gap in r²SCAN is typically 20 to 30% too narrow, by our tests."], "values": {"gap_slope_with_pressure_meV_per_GPa": 15.4, "gap_slope_with_log_volume_eV": -2.9, "least_direct_gap_slope_with_log_volume_eV": -2.93, "hydrostatic_bulk_modulus_GPa": 188}, "structure": {"cell": {"a": 7.717, "b": 7.737, "c": 7.742}, "sites": [["Sr", "4c", 0, 0.0093, 0.25], ["Ca", "4c", 0, 0.5115, 0.25], ["Ti", "8d", 0.25, 0.25, 0], ["O", "8e", 0.2229, 0, 0], ["O", "8f", 0, 0.2815, 0.0389], ["O", "8g", 0.2105, 0.7424, 0.25]], "relaxed_in": "r²SCAN", "starting_structure": "a calculated one from the Materials Project"}, "ground_state": {"method": "r²SCAN", "program": "dft", "energy_above_hull_meV_per_atom": 15, "band_gap_eV": 2.49, "magnetic_order": "none"}, "notes_on_the_results": {"notes": ["With 2% less and more volume (steps of 0.02 in ln V), and the shape and atoms relaxed, the pressure changes by +3.93 and −3.61 GPa, which is a bulk modulus of 188 GPa. Each 1% of volume changes a by 0.37%, b by 0.29% and c by 0.33%.", "The r²SCAN gap changes by +58 meV when squeezed and by −58 meV when stretched, so dE/d ln V is −2.90 eV and dE/dP is 15.4 meV per GPa.", "The least direct gap changes by +59 meV when squeezed and by −58 meV when stretched, so its dE/d ln V is −2.93 eV and its dE/dP is 15.6 meV per GPa."]}, "run_times": {"this_property": ["r²SCAN relaxation in a fixed cell, 4 runs (20 atoms, 192 k-points): from 31 s (1 step) to 61 s (4 steps) on 4 vCPUs, summing to 3.0 min.", "r²SCAN relaxation in a fixed cell, 2 runs (20 atoms, 192 k-points): 11 s (3 steps) and 11 s (1 step) on 16 vCPUs (AMD EPYC).", "r²SCAN single point with band energies, 3 runs (20 atoms, bands at 42 k-points): from 20 s (36 k-points) to 23 s (32 k-points) on 4 vCPUs (Intel Xeon), summing to 63 s.", "Together these used 22 vCPU-minutes."]}}